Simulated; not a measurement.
{"formula": "Co3AlC", "space_group": "Pm-3m", "property": "magnetic ordering temperature, exchange couplings and magnons", "method": {"name": "r²SCAN linear response, with a classical Monte Carlo", "program": "The DFT code and UppASD 6.0.2"}, "notes": ["The spins are turned slightly, with all the electrons free to relax, and the energy is mapped on E = −Σ J e·e over pairs of unit vectors, so a positive J favours parallel spins.", "The Curie–Weiss temperature is much rougher than an ordering temperature, and can have the wrong sign where couplings compete.", "A coupling's neighbours are the number of such pairs that an atom of its first site has, on average.", "The remaining notes are on the crystal's structure and ground state.", "r²SCAN puts the magnetic metals Cr, Fe and Co too low in energy beside many of their compounds, so one that has been made can seem unstable, most of all where that element is among its competing phases.", "r²SCAN can give a metal moments that are too large, or that the real one lacks, and can choose the wrong order."], "caution": "Some of these results are doubtful; see the notes after them.", "structure": {"cell": {"a": 3.718}, "sites": [["Co", "3c", 0, 0.5, 0.5], ["Al", "1a", 0, 0, 0], ["C", "1b", 0.5, 0.5, 0.5]], "relaxed_in": "r²SCAN", "starting_structure": "a calculated one from the Materials Project"}, "values": {"curie_temperature_K": 344, "mean_field_temperature_K": 450, "curie_weiss_temperature_K": 450, "model_keeps_the_order": true, "magnon_bandwidth_meV": 482, "spin_wave_stiffness_meV_Å2": 585, "exchange_stiffness_pJ_per_m": 13, "mean_spins_with_what_they_induce_μB": {"Co": 0.97}, "chief_couplings": [{"pair": "Co–Co", "distance_Å": 2.63, "neighbours": 8, "J_meV": 14.7}, {"pair": "Co–Co", "distance_Å": 3.72, "neighbours": 2, "J_meV": -8.2}, {"pair": "Co–Co", "distance_Å": 3.72, "neighbours": 4, "J_meV": 0.6}, {"pair": "Co–Co", "distance_Å": 4.55, "neighbours": 16, "J_meV": -3.4}, {"pair": "Co–Co", "distance_Å": 5.26, "neighbours": 8, "J_meV": 6.7}, {"pair": "Co–Co", "distance_Å": 5.26, "neighbours": 4, "J_meV": 0.2}, {"pair": "Co–Co", "distance_Å": 5.88, "neighbours": 16, "J_meV": 0.8}, {"pair": "Co–Co", "distance_Å": 8.31, "neighbours": 16, "J_meV": 0.8}, {"pair": "Co–Co", "distance_Å": 8.31, "neighbours": 8, "J_meV": -0.6}]}, "ground_state": {"method": "r²SCAN", "program": "dft", "energy_above_hull_meV_per_atom": 112, "magnetic_order": "ferromagnetic"}, "notes_on_the_results": {"notes": ["In this calculation it is a metal.", "All of one atom's couplings add up to: Co +116 meV. The model fades them out between 12 and 24 Å, and each sum is of the faded ones, though the chief couplings are given whole.", "In the model this order is stable against every small turn, so no spiral, canting or other order lies lower.", "Moments this small change their size as they turn, which the model leaves out, so the temperatures may be wrong by a factor of two or more. Couplings that oppose this order cancel 53% of those that favour it. The Monte Carlo's figure is sensitive to errors in that share.", "The magnons are from linear spin-wave theory without anisotropy. The higher magnons would be broadened by the electrons' spin flips. The model holds these small moments at a fixed size, so its magnons may be far off.", "The response is on a k-mesh of 2,197 points, with a smearing of 0.1 eV.", "A metal's distant couplings converge slowly. In our test on 142 metals of up to 16 atoms, by the force theorem, a k-mesh 1.5 times as fine, with the couplings faded out by 36 Å, changed the mean-field temperature by a median 1%. It changed those stiffnesses and magnon speeds that we would give as values by a median 3%, and one in ten by over 14%, and it reversed the order's stability against small turns in 9 of the metals."]}, "run_times": {"this_property": ["r²SCAN single point (5 atoms, 7×7×7 k-mesh, spin-polarised, light settings): 5 s on 4 vCPUs (AMD EPYC).", "r²SCAN single point with exchange couplings (5 atoms, 13×13×13 k-mesh, spin-polarised): 5.4 min on 4 vCPUs (Intel Xeon).", "UppASD, classical Heisenberg Monte Carlo temperature scan with the model's ground state and spin waves (3 spins and 5,106 couplings per cell, supercells of some thousands of spins): 9.6 min on 4 vCPUs (AMD EPYC).", "Together these used 61 vCPU-minutes."]}}